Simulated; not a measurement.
{"material": "amorphous Hf₄₃Y₃₇La₁₅Al₅ oxide", "nominal_atomic_percent": {"Al": 1.84, "Hf": 15.84, "La": 5.52, "O": 63.17, "Y": 13.63}, "how_its_cells_were_made": "The learned potential PET-MAD-S 1.6 cooled 6 melts of about 101 atoms (starting temperature 4300 to 4500 K) at 95 to 290 K/ps, with its pressure corrected to DFT's, to 45% of their starting temperature, and then to 300 K in a few ps. VASP, in r²SCAN+rVV10 without spin, then relaxed each glass's atoms and volume at 0 K. Springs kept the hot anions from pairing. So fast a quench leaves more disorder than a real glass has, and the composition may really crystallise or unmix.", "cell": "Number 6 of 6. One cell's values scatter about the glass's.", "atoms_in_the_cell": {"Al": 2, "Hf": 16, "La": 6, "O": 65, "Y": 14}, "structure": {"method": "A learned potential's quench, last relaxed in r²SCAN+rVV10 by our DFT code.", "cubic_cell_side_angstrom": 11.352, "positions_angstrom": {"Al": [[7.1, 6.31, 10.42], [9.97, 4.34, 3.77]], "Hf": [[9.08, 7.11, 5.25], [8.55, 8.75, 10.65], [4.51, 6.66, 8.17], [7.21, 10.19, 4.13], [7.18, 8.66, 7.56], [7.46, 4.72, 7.45], [0.36, 8.36, 11.24], [10.93, 3.45, 6.58], [2.41, 7.88, 2.61], [9.91, 9.54, 2.33], [2.32, 9.61, 8.97], [2.17, 3.97, 8.46], [10.35, 0.71, 4.91], [10.82, 1.7, 1.78], [1.95, 10.85, 1.56], [4.27, 11.27, 3.41]], "La": [[7.34, 2.28, 3.2], [4.87, 1.3, 8.78], [5.24, 7.18, 5.05], [5.07, 9.18, 11.18], [10.47, 6.57, 8.37], [10.96, 4.86, 0.46]], "O": [[10.26, 9.88, 10.79], [2.06, 9.55, 11.17], [3.62, 5.19, 9.23], [0.64, 2.67, 8.06], [9.5, 0.16, 1.64], [0.93, 5.09, 7.29], [0.12, 4.38, 4.7], [10.12, 2.52, 0.04], [10.71, 7.65, 6.23], [3.03, 1.32, 2.54], [5.23, 8.38, 7.08], [10.77, 10.86, 6.45], [6.98, 1.87, 9.49], [8.91, 5.1, 4.99], [4.16, 10.48, 8.93], [1.31, 6.88, 1.26], [3.98, 10.54, 1.42], [3.28, 6.69, 6.66], [8.22, 0.4, 4.82], [6.78, 4.88, 9.31], [3.57, 2.87, 7.63], [4.24, 0.91, 5.24], [7.02, 7.79, 0.27], [6.17, 0.27, 3.04], [0.56, 6.4, 10.33], [9.54, 5.02, 2.22], [9.57, 7.68, 3.46], [10.38, 10.12, 4.12], [4.33, 2.07, 10.72], [7.22, 2.28, 0.96], [1.18, 11.24, 9.09], [6.32, 7.5, 9.19], [7.27, 10.29, 10.69], [3.5, 7.84, 9.57], [7.87, 9.37, 2.5], [8.05, 6.72, 7.1], [8.86, 6.59, 10.2], [9.47, 2.14, 6.22], [1.21, 7.57, 4.15], [9.81, 2.55, 3.41], [3.9, 4.49, 0.73], [1.08, 0.99, 0.5], [6.62, 6.58, 3.4], [2.36, 9.64, 6.9], [0.84, 3.35, 1.95], [6.69, 5.34, 0.6], [9.48, 4.4, 7.78], [6.73, 2.89, 6.84], [3.52, 6.51, 3.63], [4.0, 7.42, 1.17], [5.22, 9.68, 4.54], [5.61, 3.71, 3.65], [0.52, 8.57, 9.09], [7.65, 8.65, 5.51], [1.53, 3.59, 10.38], [9.57, 0.8, 9.08], [0.53, 1.9, 5.54], [2.94, 4.01, 4.92], [5.63, 5.41, 6.73], [6.67, 10.69, 7.31], [0.51, 0.67, 3.17], [0.58, 9.35, 1.81], [9.84, 7.94, 0.86], [2.58, 9.88, 3.46], [8.88, 8.89, 8.63]], "Y": [[4.77, 3.26, 5.69], [1.69, 2.58, 3.94], [1.83, 5.83, 5.3], [2.74, 2.67, 0.69], [8.31, 0.86, 11.02], [0.17, 1.66, 9.86], [8.15, 6.79, 1.95], [6.07, 3.45, 10.96], [0.73, 9.3, 5.34], [10.6, 10.3, 8.49], [8.01, 1.18, 7.46], [4.41, 10.35, 6.56], [2.85, 6.21, 11.05], [5.06, 5.44, 2.28]]}}, "density": {"method": "The volume that VASP's r²SCAN+rVV10 gave after the learned potential's quench.", "known_error": "It was 4% from the measured density (root mean square) in 45 oxide glasses and dense films.", "g_per_cm3": 6.84}, "thermal_conductivity": {"method": "Calculated by the harmonic theory of Allen and Feldman, in r²SCAN+rVV10 without spin, by our plane-wave PAW DFT code. That relaxed the cell's atoms again at its volume, to 0.003 eV/Å, and found its force constants by perturbation theory, at 500 eV and Γ. They were interpolated to 4×4×4 wavevectors, with the long-ranged forces of the Born charges. A mode's diffusivity sums its couplings to the others by the heat flux, and we gave that sum's delta function a Gaussian's standard deviation of 1 meV, which is four spacings of the lower half of the modes. The modes have Bose–Einstein statistics, and the structure is frozen at every temperature. Anharmonicity, the long free paths of sound waves, any electrons' heat and a film's interfaces are left out.", "known_error": "It usually reads low, and it failed its check on films. For about 55 bulk oxide glasses at room temperature, it gave a median 0.8 of the measured value, and 0.65 to 1.1 for eight in ten. About a quarter of those were measured as diffusivities, which we multiplied by our own heat capacities. For 19 oxide and nitride films the median was 0.8 too, but that range was 0.5 to 1.6, and it predicted the changes between one laboratory's films no better than assuming none. In–Zn and In–Ga–Zn oxides read 0.45 to 0.75, and no oxide of Hf or Zr could be checked. Other temperatures are nearly unchecked, and the cold values can be much lower still, as Si₃N₄'s was at 100 K.", "at_300_k_w_per_m_k": 0.761, "along_x_y_and_z_at_300_k_w_per_m_k": [0.768, 0.706, 0.81], "by_temperature_w_per_m_k": {"100 K": 0.399, "150 K": 0.54, "200 K": 0.641, "250 K": 0.712, "300 K": 0.761, "400 K": 0.822, "500 K": 0.855, "600 K": 0.874}}, "dielectric_response": {"method": "Perturbation theory in r²SCAN+rVV10 by our DFT code, on a shifted 2×2×2 mesh, with the ions' part from the harmonic modes at Γ. One soft mode can dominate that part in a cell.", "known_error": "These weren't themselves checked against measurements. In 356 oxide cells both constants were a median 2% above those of a method in VASP, whose static constant erred by about 25% against measured oxides. That one was 1.6 to 1.8 times too high for five of nine films with much La or Zr, and only 0.4 to 0.6 of the four highest measured constants, those of Nb₂O₅, SrTa₂O₆, LaLuO₃ and a bismuth borate.", "electronic_dielectric_constant": 3.98, "static_dielectric_constant": 17.8, "mean_born_charges_e": {"Al": 2.84, "Hf": 4.69, "La": 4.13, "O": -2.45, "Y": 3.81}}, "notes_on_the_results": {"remarks": ["1 of the 6 melts showed Bragg peaks at first, and ended amorphous only when cooled again, faster."]}, "run_times": ["r²SCAN+rVV10 relaxation, perturbation theory with a field and Allen–Feldman sums in our DFT code (103 atoms): 787 s on 16 vCPUs (AMD EPYC)."]}